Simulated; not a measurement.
{"formula": "HgInAsSe", "space_group": "R3m", "property": "quasiparticle band gap", "method": {"name": "G₀W₀ from HSE06, without phonons or spin–orbit coupling", "program": "dft"}, "notes": ["Spin–orbit coupling on Hg and In can narrow the gap by tenths of an eV or more where their p or d states form a band edge, above all a degenerate one.", "The DFT code gives the quasiparticle levels, and our own scripts extrapolate them in plane waves and k-points and interpolate them onto a denser mesh of k-points."], "caution": "Some of these results are doubtful; see the notes after them.", "values": {"band_gap_eV": 0.3, "gap_type": "direct", "valence_top_at": "Γ", "conduction_bottom_at": "Γ", "least_direct_gap_eV": 0.3, "numerical_error_eV": 0.07, "quasiparticle_weight_at_valence_top": 0.73, "quasiparticle_weight_at_conduction_bottom": 0.75, "gap_between_the_same_states_in_HSE06_eV": 0.21, "gap_between_the_same_states_with_bare_exchange_eV": 4.3, "band_gap_with_spin_orbit_eV": null}, "structure": {"cell": {"a": 4.311, "c": 21.274}, "sites": [["Hg", "3a", 0, 0, 0], ["In", "3a", 0, 0, 0.4926], ["As", "3a", 0, 0, 0.1207], ["Se", "3a", 0, 0, 0.6159]], "relaxed_in": "r²SCAN+rVV10", "starting_structure": "a calculated one, made by putting other elements into a structure from the Materials Project or the Crystallography Open Database and relaxing it with the learned potential PET-OMat"}, "ground_state": {"method": "r²SCAN+rVV10", "program": "dft", "energy_above_hull_meV_per_atom": 24, "band_gap_eV": 0.0, "band_gap_with_spin_orbit_eV": 0.0, "magnetic_order": "none"}, "notes_on_the_results": {"notes": ["On 108 k-points, with the screening and the empty bands cut off at 100 eV, G₀W₀'s gap is an unconverged 0.25 eV. Extrapolating the mesh, from 64 and 108 points, changes that by +0.05 eV. Extrapolating the basis, by runs with harder PAW files and cutoffs of up to 400 eV on a coarser mesh, and by a remainder that is fitted to higher cutoffs in small cells, changes it by +0.01 eV. The numerical error is about ±0.07 eV, mostly from the basis.", "A gap as narrow as HSE06's screens too strongly, and one step of GW from it is unreliable.", "The gap with spin–orbit coupling isn't given. The coupling's effect is taken from r²SCAN's band edges, and without a hybrid the crystal has hardly any gap.", "The remaining notes are on the crystal's structure and ground state.", "The ground state's bands, in r²SCAN+rVV10, touch or overlap only slightly, and that functional can close a real gap."], "on_the_method": {"known_error": "We have no test from so narrow a gap in HSE06, and in our tests on six crystals whose gaps in r²SCAN are too narrow to start from, G₀W₀ from HSE06 without spin–orbit coupling was 0.1 to 0.5 eV wider than the measured gap."}}, "run_times": {"this_property": ["G₀W₀@HSE06 quasiparticle energies with their ground state, 2 runs (4 atoms, 291 bands, 100 eV screening cutoff): 8 s (4 k-points) and 48 s (64 k-points) on 4 vCPUs (AMD EPYC).", "G₀W₀@HSE06 quasiparticle energies with their ground state, 4 runs (4 atoms): from 9 s (4 k-points, 585 bands, 165 eV screening cutoff) to 26 s (108 k-points, 291 bands, 100 eV screening cutoff) on 16 vCPUs (AMD EPYC), summing to 68 s.", "r²SCAN+rVV10 single point with band energies (4 atoms, 500 k-points, bands at 14 k-points): 13 s on 4 vCPUs (AMD EPYC).", "r²SCAN single point, 2 runs (4 atoms): 4 s (108 k-points) and 31 s (2,048 k-points) on 4 vCPUs (AMD EPYC).", "r²SCAN single point with band energies, 2 runs (4 atoms, 500 k-points): 13 s (bands at 3 k-points) and 22 s (bands at 213 k-points) on 4 vCPUs (AMD EPYC).", "r²SCAN single point with band energies (4 atoms, 500 k-points, bands at 663 k-points): 14 s on 16 vCPUs (AMD EPYC).", "Together these used 31 vCPU-minutes."]}}